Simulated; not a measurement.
{"formula": "K3(B12H12)Cl", "space_group": "R-3m", "property": "band gap", "method": {"name": "HSE06, without phonons or spin–orbit coupling, but for the values that name the coupling", "program": "dft"}, "notes": ["Coordinates of k are in the reciprocal axes of the conventional cell."], "values": {"band_gap_eV": 6.47, "gap_type": "indirect", "valence_top_at": "zone-boundary point k = (0.5, 0, 0.5)", "conduction_bottom_at": "Γ", "least_direct_gap_eV": 6.54, "least_direct_gap_at": "Γ", "band_gap_with_spin_orbit_eV": 6.46}, "structure": {"cell": {"a": 9.868, "c": 11.029}, "sites": [["K", "9d", 0.5, 0, 0.5], ["B", "18h", 0.0597, 0.9403, 0.3786], ["B", "18h", 0.097, 0.903, 0.5291], ["H", "18h", 0.1014, 0.8986, 0.2922], ["H", "18h", 0.1655, 0.8345, 0.552], ["Cl", "3a", 0, 0, 0]], "relaxed_in": "r²SCAN", "starting_structure": "a guess, made by putting other elements into a known structure and scaling its cell"}, "ground_state": {"method": "r²SCAN", "program": "dft", "energy_above_hull_meV_per_atom": 7, "band_gap_eV": 5.71, "magnetic_order": "none"}, "notes_on_the_results": {"notes": ["The gap with spin–orbit coupling is HSE06's, less the 0.01 eV that the coupling takes from the gap in r²SCAN on this structure."], "on_the_method": {"known_error": "In our tests on 19 halides to which it gave over 6 eV, HSE06 was 2 eV narrower than the measured gap on average."}}, "run_times": {"this_property": ["HSE06 single point with band energies (28 atoms, 3×3×3 k-mesh, bands at 3 k-points): 13 s on 16 vCPUs (AMD EPYC).", "r²SCAN+SOC single point with band energies (28 atoms, 32 k-points, with a search for the band edges over many further k-points): 9 s on 16 vCPUs (AMD EPYC).", "Together these used 5.9 vCPU-minutes.", "Of these, the runs added for a study of the band edges with spin–orbit coupling (methods run: r²SCAN+SOC) used 2.4 vCPU-minutes.", "A calculation may also rest on runs that weren't added for it."]}}